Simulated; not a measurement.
{"material": "amorphous SiO₂/largely crystalline HfO₂ with an oxide layer of Al", "family": "dipole layers between amorphous silica and largely crystalline hafnia", "design": {"dopant": "Al", "codopant": null, "share": 50}, "added_cations_1e14_per_cm2": {"Al": 7.26}, "method": "Learned potentials made this structure. NEP89 quenched the two films, and PET-MAD relaxed them, and then, with every mass set to 25 u, melted the middle of the stack at 5000 K, held it at 3200 K for 4.5 ps, cooled it to 1400 K in 9 ps and then to 100 K, and relaxed it. r²SCAN at 500 eV (PAW, Γ point, dipole correction) then relaxed it for up to 12 steps, towards 0.12 eV/Å. Atoms tagged 0 stayed where the potentials put them, and those tagged 2 moved as one body. The undoped stacks' and crystalline oxides' values were calculated beforehand in the DFT code, with the same PAW files. A threshold shift is the vacuum step of a blank, which is the same stack with a layer of HfO₂, less this stack's.", "check_against_measurements": "This method missed its check: for six elements, differences between mean shifts were 0.32 V off, where 0.25 was allowed and predicting no change gives 0.44. That supports a large change's direction, and not its size. The other quantities are unchecked. Measured with Al alone, in other stacks: +40 mV for each 10¹⁴/cm² (Suarez-Segovia et al., IEEE Electron Device Letters), and +0.12 V for 0.56 nm of its oxide (Zheng et al., IEEE Transactions on Electron Devices, 2022).", "limits": "There is no silicon channel, gate metal or fixed charge, and the layer was put at the interface by hand. The potentials have no explicit long-range electrostatics. PET-MAD's energies favour large dipoles more than r²SCAN's do, so it probably exaggerates differences between layers. The slab's free faces can set its gap. The melt's height is fixed by an assumed volume for each oxide, which the added thickness mostly repeats.", "note": "This is one small glass. Its step scatters from glass to glass by 0.6 to 1.2 V, depending on the layer, so only the mean of many is a prediction. A state's shares are as the DFT code divides it among the atoms, and another division would give other shares.", "zero_of_the_shifts": "The blank only adds HfO₂ to HfO₂, which should shift nothing, yet its vacuum step lies 0.26 ± 0.05 V from that of the stack with no layer, for an unknown cause. So the zero of these shifts is unsure by about that much, and those from the blank were mostly more negative than the measured ones.", "threshold_shift_of_all_cells_V": {"mean": 0.183, "standard_error": 0.08, "cells": 128, "mean_from_the_stack_with_no_layer": 0.448}, "r2SCAN": {"vacuum_step_hafnia_less_silica_eV": -0.783, "slab_gap_eV": 4.536, "highest_filled_state_shares": {"Si": 0.0, "O": 0.95, "Hf": 0.05, "Al": 0.0}, "lowest_empty_state_shares": {"Si": 0.0, "O": 0.4, "Hf": 0.59, "Al": 0.0}, "threshold_shift_V": 0.162, "largest_force_left_eV_per_angstrom": 0.11, "dopants": {"Al": {"effective_coordination_number": 4.2, "oxygen_bond_angstrom": 1.796, "share_of_its_oxygens_on_Si": 0.43, "share_of_its_oxygens_on_Hf": 0.67}}, "Si_O_Si_bridges": 41, "oxygens_on_one_Si": 14, "O_O_bonds": 0}, "structure_from_the_learned_potentials": {"cell_angstrom": [10.5, 10.5, 29.0], "elements": "Si O O Si Si O O O O Si O O O Si O Si O Si O O O O Si O Si Si Si Si O O Si O O O Si Si Si Si O O O O Si O O O Si O O O O O O O O Si O O O O O O O O O Si O Si O Si O Si O O O Hf O O Hf O Hf Hf Hf O O Hf Hf O Hf O O O Hf O Hf O O O O O Hf Hf O O Hf O Hf O O O O O O Hf Hf O O Hf O O O O O Hf O Hf O O O Hf O Hf O O O Hf Hf O O Hf O O O O O Al O O O Al Al Al Al O O O O Al Al Al O O O O", "tags": "01111010111010101101110001110011001101001000010100111111110111100010000121221121212121122221121111212221221111211112212212112222221221121211212111111111111111111111", "positions_angstrom": [[6.169, 8.598, 8.721], [0.07, 9.589, 12.511], [9.672, 3.155, 9.908], [9.493, 9.835, 11.306], [4.498, 8.127, 16.436], [3.147, 6.063, 6.962], [2.534, 5.128, 11.111], [7.966, 6.501, 6.218], [5.505, 8.106, 10.109], [7.065, 9.127, 13.226], [0.863, 1.906, 14.584], [3.481, 0.656, 8.381], [3.948, 5.933, 13.219], [1.668, 5.991, 7.652], [6.069, 10.352, 13.435], [1.436, 3.488, 6.353], [0.697, 0.949, 17.784], [2.66, 9.005, 15.065], [7.749, 8.847, 8.912], [8.818, 2.596, 14.799], [5.086, 1.266, 10.403], [1.335, 7.373, 11.71], [9.06, 3.06, 6.698], [9.16, 4.525, 7.343], [2.323, 1.757, 8.569], [9.491, 4.036, 11.244], [6.348, 4.516, 12.025], [1.354, 6.145, 10.661], [2.502, 4.258, 5.34], [5.231, 5.897, 5.562], [8.717, 7.787, 9.629], [7.832, 4.123, 11.478], [0.892, 1.212, 9.091], [1.892, 6.64, 9.132], [6.305, 7.202, 11.183], [10.174, 3.172, 14.201], [6.396, 6.218, 6.706], [0.933, 8.267, 12.999], [6.425, 4.864, 7.643], [9.197, 1.808, 7.732], [6.222, 7.831, 12.659], [5.918, 7.503, 7.561], [6.14, 3.351, 7.066], [2.119, 2.193, 7.017], [5.834, 2.175, 8.135], [2.986, 2.703, 9.764], [3.899, 4.96, 5.989], [0.376, 7.406, 14.265], [10.445, 3.09, 5.758], [4.702, 3.563, 6.317], [2.29, 9.034, 13.525], [3.795, 1.537, 14.816], [10.39, 5.378, 10.874], [10.096, 3.309, 12.567], [5.75, 5.695, 11.103], [3.913, 2.195, 11.036], [4.687, 3.587, 11.796], [9.318, 0.666, 10.377], [7.493, 2.953, 6.183], [3.049, 1.453, 12.149], [7.869, 7.037, 10.777], [9.903, 8.637, 10.273], [0.202, 4.52, 14.854], [9.209, 6.753, 8.55], [0.376, 6.528, 6.731], [5.028, 0.92, 8.8], [8.078, 9.589, 12.046], [9.854, 1.72, 9.214], [5.696, 10.062, 8.3], [9.309, 6.097, 7.101], [1.32, 4.409, 7.712], [3.327, 4.71, 12.438], [7.416, 10.213, 21.843], [3.023, 7.563, 15.7], [2.162, 2.478, 23.608], [5.667, 3.849, 22.133], [9.263, 1.096, 19.635], [5.728, 6.33, 19.956], [3.918, 6.433, 23.236], [2.254, 8.839, 20.003], [2.166, 3.848, 22.135], [4.619, 2.725, 16.407], [9.166, 9.099, 22.136], [5.634, 3.673, 20.103], [5.669, 5.287, 23.659], [7.388, 2.227, 19.389], [0.412, 7.529, 19.549], [7.415, 7.687, 21.651], [0.418, 6.434, 23.236], [0.413, 7.686, 21.651], [9.166, 7.729, 23.609], [5.75, 8.839, 19.822], [2.267, 10.069, 18.35], [5.668, 0.038, 23.658], [2.151, 4.789, 18.237], [5.817, 3.178, 17.916], [0.744, 5.971, 17.207], [9.015, 3.644, 19.902], [2.163, 7.728, 23.611], [7.316, 0.464, 18.129], [2.165, 9.098, 22.137], [7.418, 6.434, 23.235], [3.911, 7.686, 21.652], [8.203, 8.343, 17.84], [0.416, 1.185, 23.233], [0.416, 10.212, 21.845], [0.464, 2.258, 19.515], [7.174, 5.748, 18.057], [0.402, 3.653, 18.082], [2.181, 3.635, 20.0], [0.412, 2.436, 21.649], [2.049, 6.311, 19.628], [0.474, 8.917, 18.126], [7.436, 7.492, 16.226], [7.476, 7.355, 19.56], [9.166, 0.037, 23.659], [3.91, 2.436, 21.65], [9.182, 4.787, 17.936], [0.418, 4.963, 21.846], [2.167, 0.036, 23.66], [3.125, 2.999, 17.725], [5.664, 2.479, 23.604], [9.332, 6.271, 19.396], [3.939, 7.259, 19.598], [2.169, 5.286, 23.66], [3.917, 1.185, 23.234], [9.163, 2.479, 23.605], [3.916, 4.962, 21.846], [5.664, 7.728, 23.607], [9.166, 3.85, 22.133], [5.689, 1.076, 19.861], [7.417, 1.185, 23.232], [3.916, 10.212, 21.846], [4.142, 0.494, 18.016], [2.228, 1.053, 19.753], [5.666, 9.1, 22.135], [4.004, 2.156, 19.523], [7.412, 2.438, 21.648], [4.499, 4.382, 15.559], [9.23, 10.116, 18.262], [9.167, 5.288, 23.659], [9.148, 8.818, 20.046], [7.417, 4.965, 21.843], [5.876, 8.788, 17.126], [9.243, 0.425, 16.267], [0.465, 0.783, 15.998], [7.723, 8.593, 14.622], [5.48, 6.931, 15.661], [8.286, 2.957, 17.502], [5.066, 5.609, 14.507], [8.005, 1.791, 16.14], [0.095, 6.134, 15.498], [5.198, 0.431, 14.756], [2.5, 3.741, 13.373], [6.257, 1.462, 15.744], [4.085, 5.566, 18.279], [8.906, 6.099, 16.147], [5.736, 10.176, 18.57], [5.697, 4.894, 18.757], [2.523, 2.057, 13.704], [3.62, 8.351, 17.893], [1.746, 10.018, 15.958], [6.38, 4.834, 13.578], [4.252, 9.503, 15.363]]}, "structure_after_r2SCAN": {"cell_angstrom": [10.5, 10.5, 29.0], "elements": "Si O O Si Si O O O O Si O O O Si O Si O Si O O O O Si O Si Si Si Si O O Si O O O Si Si Si Si O O O O Si O O O Si O O O O O O O O Si O O O O O O O O O Si O Si O Si O Si O O O Hf O O Hf O Hf Hf Hf O O Hf Hf O Hf O O O Hf O Hf O O O O O Hf Hf O O Hf O Hf O O O O O O Hf Hf O O Hf O O O O O Hf O Hf O O O Hf O Hf O O O Hf Hf O O Hf O O O O O Al O O O Al Al Al Al O O O O Al Al Al O O O O", "tags": "01111010111010101101110001110011001101001000010100111111110111100010000121221121212121122221121111212221221111211112212212112222221221121211212111111111111111111111", "positions_angstrom": [[6.169, 8.598, 8.721], [0.205, 9.729, 12.378], [9.733, 3.183, 9.863], [9.565, 9.87, 11.232], [4.711, 8.39, 16.269], [3.147, 6.063, 6.962], [2.553, 5.162, 11.089], [7.966, 6.501, 6.218], [5.518, 8.147, 10.12], [7.153, 9.238, 13.155], [1.0, 2.118, 14.49], [3.481, 0.656, 8.381], [4.07, 6.127, 13.076], [1.668, 5.991, 7.652], [6.227, 10.521, 13.325], [1.436, 3.488, 6.353], [0.963, 1.254, 17.609], [2.853, 9.214, 14.894], [7.749, 8.847, 8.912], [8.939, 2.783, 14.71], [5.083, 1.299, 10.392], [1.418, 7.456, 11.637], [9.06, 3.06, 6.698], [9.16, 4.525, 7.343], [2.323, 1.757, 8.569], [9.537, 4.093, 11.175], [6.41, 4.577, 11.95], [1.381, 6.188, 10.65], [2.502, 4.258, 5.34], [5.231, 5.897, 5.562], [8.745, 7.81, 9.618], [7.877, 4.141, 11.401], [0.892, 1.212, 9.091], [1.892, 6.64, 9.132], [6.351, 7.271, 11.19], [10.29, 3.351, 14.114], [6.396, 6.218, 6.706], [1.092, 8.435, 12.877], [6.425, 4.864, 7.643], [9.197, 1.808, 7.732], [6.267, 7.932, 12.654], [5.918, 7.503, 7.561], [6.14, 3.351, 7.066], [2.119, 2.193, 7.017], [5.834, 2.175, 8.135], [3.014, 2.757, 9.698], [3.899, 4.96, 5.989], [0.548, 7.631, 14.168], [10.445, 3.09, 5.758], [4.702, 3.563, 6.317], [2.466, 9.198, 13.351], [3.992, 1.777, 14.707], [10.405, 5.459, 10.824], [10.202, 3.412, 12.48], [5.818, 5.761, 11.034], [3.943, 2.289, 10.983], [4.753, 3.676, 11.718], [9.288, 0.697, 10.341], [7.493, 2.953, 6.183], [3.052, 1.615, 12.108], [7.92, 7.092, 10.8], [9.958, 8.676, 10.191], [0.321, 4.724, 14.714], [9.209, 6.753, 8.55], [0.376, 6.528, 6.731], [5.028, 0.92, 8.8], [8.166, 9.584, 11.953], [9.854, 1.72, 9.214], [5.696, 10.062, 8.3], [9.309, 6.097, 7.101], [1.32, 4.409, 7.712], [3.428, 4.857, 12.391], [7.697, 10.599, 21.658], [3.232, 7.789, 15.55], [2.443, 2.864, 23.424], [5.947, 4.235, 21.948], [9.526, 1.449, 19.463], [5.982, 6.673, 19.792], [4.199, 6.819, 23.051], [2.528, 9.187, 19.82], [2.447, 4.234, 21.951], [4.84, 3.006, 16.256], [9.446, 9.486, 21.951], [5.909, 4.025, 19.913], [5.949, 5.674, 23.475], [7.654, 2.593, 19.214], [0.677, 7.863, 19.386], [7.695, 8.073, 21.467], [0.699, 6.82, 23.051], [0.694, 8.072, 21.467], [9.446, 8.115, 23.424], [6.026, 9.2, 19.627], [2.539, 10.393, 18.161], [5.948, 0.424, 23.474], [2.423, 5.114, 18.048], [6.065, 3.527, 17.72], [0.991, 6.224, 17.009], [9.232, 4.029, 19.723], [2.444, 8.114, 23.426], [7.577, 0.837, 17.89], [2.446, 9.484, 21.952], [7.698, 6.82, 23.05], [4.191, 8.072, 21.468], [8.411, 8.676, 17.687], [0.697, 1.571, 23.049], [0.697, 10.598, 21.661], [0.769, 2.557, 19.351], [7.403, 6.096, 17.878], [0.669, 3.96, 17.954], [2.469, 3.98, 19.825], [0.693, 2.822, 21.465], [2.305, 6.647, 19.431], [0.727, 9.238, 17.956], [7.632, 7.709, 16.145], [7.729, 7.687, 19.407], [9.447, 0.424, 23.474], [4.19, 2.822, 21.465], [9.454, 5.081, 17.795], [0.698, 5.35, 21.661], [2.447, 0.423, 23.475], [3.367, 3.296, 17.584], [5.944, 2.865, 23.42], [9.597, 6.631, 19.199], [4.195, 7.596, 19.43], [2.45, 5.672, 23.476], [4.197, 1.571, 23.049], [9.444, 2.865, 23.42], [4.197, 5.349, 21.661], [5.944, 8.115, 23.422], [9.447, 4.236, 21.949], [5.963, 1.414, 19.664], [7.698, 1.572, 23.047], [4.196, 10.598, 21.661], [4.411, 0.826, 17.811], [2.509, 1.379, 19.58], [5.946, 9.486, 21.95], [4.278, 2.497, 19.36], [7.692, 2.824, 21.464], [4.579, 4.676, 15.457], [9.476, 10.418, 18.133], [9.448, 5.674, 23.474], [9.419, 9.169, 19.873], [7.698, 5.351, 21.659], [6.087, 9.086, 16.942], [9.469, 0.631, 16.129], [0.664, 0.984, 15.861], [7.898, 8.758, 14.508], [5.676, 7.17, 15.53], [8.549, 3.254, 17.352], [5.19, 5.86, 14.384], [8.184, 1.977, 16.093], [0.283, 6.344, 15.348], [5.392, 0.672, 14.642], [2.664, 3.935, 13.41], [6.447, 1.707, 15.603], [4.344, 5.909, 18.106], [9.127, 6.361, 16.017], [6.002, 10.515, 18.355], [5.946, 5.239, 18.571], [2.648, 2.25, 13.671], [3.842, 8.663, 17.716], [1.957, 10.256, 15.768], [6.455, 4.954, 13.489], [4.434, 9.735, 15.185]]}, "run_times": ["melt and quench of 2 cells with the learned potential PET-MAD, 64 runs (164 atoms): 2,243 to 5,578 s each on 4 vCPUs (AMD EPYC, Intel Xeon).", "r²SCAN relaxation, 128 runs (164 atoms): 92 to 671 s each on 16 vCPUs (AMD EPYC, Intel Xeon).", "HSE06 single point, 4 runs (164 atoms): 344 to 856 s each on 16 vCPUs (AMD EPYC, Intel Xeon)."]}